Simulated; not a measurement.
{"formula": "SnSe", "space_group": "Pnma", "property": "the elastic constants, and the bulk, shear and Young's moduli", "method": {"name": "small strains, starting from the crystal as relaxed in revPBE+D3", "program": "our DFT code", "run_in": "revPBE+D3", "as_run": ["Our DFT code strained the relaxed crystal, in revPBE+D3."], "in_general": "The cell is strained slightly along each independent direction, its atoms are relaxed, and the elastic constants are read from the stresses, in the ground state's own method and magnetic order. The moduli are Hill's means for a dense polycrystal at 0 K. They say how a perfect crystal gives at first, and nothing of when it yields or breaks. Our DFT code, VASP or ABINIT gives the forces and stresses, and our own scripts fit the constants to them. Outside our DFT code they also relax the atoms, and they correct VASP's stress for its cutoff."}, "notes": ["Our DFT code strained the relaxed crystal, in revPBE+D3."], "values": {"bulk_modulus_in_GPa": 38, "shear_modulus_in_GPa": 25, "Young's_modulus_in_GPa": 63}, "structure": {"cell": {"a": 11.401, "b": 4.152, "c": 4.32}, "sites": [["Sn", "4c", 0.1168, 0.25, 0.0827], ["Se", "4c", 0.3574, 0.25, 0.0206]], "relaxed_in": "revPBE+D3", "starting_structure": "a calculated one from the Materials Project"}, "notes_on_the_results": {"notes": ["Elastic constants in GPa (atoms relaxed under strains of about 1%, x along a and y in the plane of a and b): C₁₁ = 84.0, C₁₂ = 14.0, C₁₃ = 17.4, C₂₂ = 81.9, C₂₃ = 38.2, C₃₃ = 49.1, C₄₄ = 52.0, C₅₅ = 23.3, C₆₆ = 20.0.", "A polycrystal, by Hill's mean: bulk modulus 38.5 GPa, shear modulus 25.5 GPa, Young's modulus 62.6 GPa, Poisson's ratio 0.23."]}, "run_times": {"this_calculation": ["Our DFT code, revPBE+D3 relaxation in a fixed cell for the elastic constants, 7 runs (8 atoms, 1,536 k-points): from 13 s (1 step) to 1.9 min (6 steps) on 16 vCPUs, summing to 8.9 min.", "Our DFT code, revPBE+D3 single point for the elastic constants (8 atoms, 1,536 k-points): 12 s on 16 vCPUs (Intel Xeon).", "Together these used 2.4 vCPU-hours."]}}